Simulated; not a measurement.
{"formula": "Mo3Ga", "space_group": "Pm-3n", "property": "relaxed structure and ground state", "method": {"name": "LDA", "program": "dft", "in_general": "The crystal is relaxed with density functional theory in a plane-wave PAW code, using LDA, the local density approximation, with spin. DFT starts from a learned potential's guess (PET-MAD or PET-OMat) where that lies near the starting structure, and from the starting structure too where the guess goes far. A few collinear magnetic orders are tried wherever a moment survives, and the relaxation keeps the starting symmetry unless such an order lowers it. All this is at 0 K, for perfectly ordered crystals, without zero-point energy, spin–orbit coupling, a Hubbard U or long-range dispersion forces.", "caveats": ["Its PAW files were made for PBE, and in tests two programs' LDA formation energies typically differed by 0.01 eV per atom, and by 0.02 in oxides."]}, "values": {"volume_Å3_per_atom": 14.51, "density_g_per_cm3": 10.23, "formation_energy_eV_per_atom": -0.208, "band_gap_eV": 0.0, "magnetic_order": "none"}, "structure": {"cell": {"a": 4.879}, "sites": [["Mo", "6c", 0.25, 0, 0.5], ["Ga", "2a", 0, 0, 0]], "relaxed_in": "LDA", "starting_structure": "a measured one from the Crystallography Open Database", "before_relaxation": {"space_group": "Pm-3n", "cell": {"a": 4.945}, "sites": [["Mo", "6c", 0.25, 0, 0.5], ["Ga", "2a", 0, 0, 0]]}}, "measured": ["Measured at 300 K: a = 4.945 Å (Routledge et al., Chemistry of Materials, 2021; COD 4003990). The relaxed volume is 4.0% smaller."], "notes_on_the_results": {"notes": ["Relaxed Mo₃Ga: space group Pm-3n, 8 atoms in the primitive cell, 14.51 Å³ per atom, 10.23 g/cm³", "Neighbours: Mo has 10 Mo (2 at 2.44 and 8 at 2.99 Å) and 4 Ga at 2.73 Å. Ga has 12 Mo at 2.73 Å [icosahedron].", "Formation energy: −0.208 eV per atom, from bcc Mo (space group Im-3m) and α-Ga (space group Cmce).", "Magnetism: no moments. No lower state came from starting with parallel spins.", "Band gap (LDA): none, so it is a metal. The density of states at the Fermi level, averaged over about 0.1 eV, is 0.44 per eV per atom."]}, "run_times": {"this_calculation": ["LDA single point, 5 runs (8 atoms): from 3 s (5×5×5 k-mesh, spin-polarised) to 4 s (7×7×7 k-mesh, spin-polarised, light settings) on 4 vCPUs (AMD EPYC), summing to 19 s.", "LDA relaxation (8 atoms, 500 k-points, 5 steps): 5 s on 4 vCPUs (AMD EPYC).", "LDA single point with band energies (8 atoms, 500 k-points, bands at 85 k-points): 6 s on 4 vCPUs (AMD EPYC).", "Together these used 2.0 vCPU-minutes."]}}